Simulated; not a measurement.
{"formula": "BaZrO3", "space_group": "I4/mcm", "property": "Seebeck coefficient against doping and temperature", "of": {"carriers": "holes"}, "method": {"name": "Boltzmann equation at a constant relaxation time, on r²SCAN's bands with spin–orbit coupling", "program": "The DFT code and BoltzTraP2 26.3.1"}, "notes": ["BoltzTraP2 interpolated the bands from 184 k-points that symmetry leaves distinct, and misses further points near the edges by about 1 meV.", "Each mass is that of one parabolic band with as many holes and the same conductivity or Seebeck coefficient.", "The values without an axis are for grains of all orientations side by side.", "While one sign of carrier conducts, the coefficient depends on how the relaxation time changes with energy, and not on its length. The second set of values has scattering in proportion to the density of states, which in doped crystals missed measurements by more, nearly always falling short, and sometimes had the wrong sign.", "Doping only moves the Fermi level in the static crystal's bands, which is crude at 10²¹ per cm³. Phonon drag and polarons are left out, and whether the crystal can be so doped or so heated isn't calculated.", "The remaining notes are on the crystal's structure and ground state.", "The gap in r²SCAN is typically 20 to 30% too narrow, by our tests."], "caution": "Some of these results are doubtful; see the notes after them.", "values": {"net_doping_per_cm3": [1e+18, 1e+19, 1e+20, 1e+21], "seebeck_coefficient_microvolt_per_K": {"300 K": [747, 549, 352, 164], "600 K": [819, 621, 423, 227], "900 K": [856, 658, 459, 262]}, "seebeck_coefficient_with_scattering_by_density_of_states_microvolt_per_K": {"300 K": [689, 492, 300, 143], "600 K": [794, 596, 399, 209], "900 K": [833, 634, 436, 240]}, "seebeck_coefficient_by_axis_microvolt_per_K": {"a": {"300 K": [751, 553, 356, 165], "600 K": [822, 623, 425, 228], "900 K": [859, 660, 462, 264]}, "c": {"300 K": [740, 542, 346, 160], "600 K": [815, 617, 419, 223], "900 K": [850, 652, 454, 256]}}, "conductivity_over_relaxation_time_1e18_per_ohm_m_s": {"300 K": [0.014, 0.14, 1.4, 13], "600 K": [0.013, 0.13, 1.3, 13], "900 K": [0.012, 0.12, 1.2, 12]}, "conductivity_over_relaxation_time_by_axis_1e18_per_ohm_m_s": {"a": {"300 K": [0.013, 0.13, 1.3, 13], "600 K": [0.013, 0.13, 1.3, 13], "900 K": [0.012, 0.12, 1.2, 12]}, "c": {"300 K": [0.014, 0.14, 1.4, 14], "600 K": [0.013, 0.13, 1.3, 13], "900 K": [0.012, 0.12, 1.2, 12]}}, "fermi_level_below_the_valence_band_top_eV": {"300 K": [-0.15, -0.09, -0.03, 0.04], "600 K": [-0.36, -0.25, -0.13, 0.01], "900 K": [-0.59, -0.42, -0.24, -0.05]}, "conductivity_mass_in_electron_masses": {"300 K": [2.1, 2.1, 2.1, 2.1], "600 K": [2.2, 2.2, 2.2, 2.2], "900 K": [2.3, 2.3, 2.3, 2.3]}, "seebeck_mass_in_electron_masses": {"300 K": [7.1, 7.2, 7.2, 6.9], "600 K": [6.2, 6.2, 6.2, 6.0], "900 K": [5.5, 5.5, 5.5, 5.4]}, "highest_power_factor_over_relaxation_time_1e10_W_per_m_K2_s": {"300 K": 35, "600 K": 66, "900 K": 84}, "doping_at_that_power_factor_per_cm3": {"300 K": 1e+21, "600 K": 1e+21, "900 K": 1e+21}, "seebeck_coefficient_at_that_power_factor_microvolt_per_K": {"300 K": 164, "600 K": 227, "900 K": 262}, "gap_of_these_bands_eV": 3.71}, "structure": {"cell": {"a": 5.946, "c": 8.412}, "sites": [["Ba", "4b", 0, 0.5, 0.25], ["Zr", "4c", 0, 0, 0], ["O", "4a", 0, 0, 0.25], ["O", "8h", 0.2429, 0.7429, 0]], "relaxed_in": "r²SCAN", "starting_structure": "a calculated one from the Materials Project"}, "ground_state": {"method": "r²SCAN", "program": "dft", "energy_above_hull_meV_per_atom": 0, "magnetic_order": "none"}, "notes_on_the_results": {"notes": ["The bands have a gap of 3.71 eV, against a gap of 3.74 eV without spin–orbit coupling.", "Within 0.3 eV of their top, the valence bands have maxima at Γ (one valley, shared by 2 bands), at Γ (one valley, 0.02 eV lower) and at Γ (one valley, shared by 2 bands, 0.19 eV lower).", "The highest power factor is sought among the dopings of 10¹⁷ to 10²¹ per cm³ that give the coefficient the carriers' own sign, and leave the Fermi level within 0.5 eV of the gap. At 300, 600 and 900 K it is still rising at one of those limits."], "on_the_method": {"known_error": "In our only tests with gaps over 1 eV in r²SCAN, on three oxides and TiCoSb, whose gaps reach 2.2 eV, it fell short of all 14 measured coefficients, typically by a third."}}, "run_times": {"this_property": ["r²SCAN+SOC single point with band energies, 3 runs (10 atoms, 75 k-points): from 7 s (bands at 30 k-points) to 18 s (bands at 120 k-points) on 16 vCPUs (AMD EPYC), summing to 35 s.", "BoltzTraP2, band interpolation and Boltzmann transport (10 atoms, 12 bands, 184 irreducible k-points): 7 s on 4 vCPUs (AMD EPYC).", "BoltzTraP2, band interpolation and search for valleys (10 atoms, 12 bands, 184 irreducible k-points): 4 s on 4 vCPUs (AMD EPYC).", "Together these used 10 vCPU-minutes."]}}